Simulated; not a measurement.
{"formula": "C12H9CdCl2N3", "space_group": "P-1", "property": "refractive index and optical absorption", "method": {"name": "r²SCAN+rVV10 by independent particles, moved to HSE06's gap, without excitons, local fields, phonons or spin–orbit coupling", "program": "dft", "known_error": "In our tests on three crystals of molecules or rare-gas atoms the refractive index was 6 to 9% too high, partly because their relaxed cells are denser than the measured ones."}, "notes": ["Local fields, which are strong in a molecule or a molecular ion, would lower the index most along its bonds, and can halve the birefringence.", "The onsets rest on HSE06's gap, which is too narrow in such crystals, and leave out excitons, which lower a real edge and so take back much of that error, or reverse it. In our two tests, that gap lay 0.3 and 0.4 eV above the measured edge of absorption.", "Coordinates of k are in the reciprocal axes of the conventional cell.", "The remaining notes are on the crystal's structure and ground state.", "In a crystal of molecules, the gap in r²SCAN+rVV10 was typically 35 to 45% narrower than by G₀W₀ in our tests."], "structure": {"cell": {"a": 7.687, "b": 8.801, "c": 9.377, "alpha": 103.36, "beta": 100.22, "gamma": 102.17}, "sites": [["Cd", "2i", 0.2021, 0.011, 0.1543], ["C", "2i", 0.1208, 0.397, 0.6673], ["C", "2i", 0.1363, 0.3082, 0.5297], ["C", "2i", 0.1548, 0.3447, 0.7978], ["C", "2i", 0.1895, 0.1655, 0.5261], ["C", "2i", 0.2109, 0.2048, 0.7969], ["C", "2i", 0.2283, 0.1168, 0.6589], ["C", "2i", 0.2688, 0.942, 0.4663], ["C", "2i", 0.3081, 0.8015, 0.3744], ["C", "2i", 0.3266, 0.674, 0.1351], ["C", "2i", 0.3529, 0.6779, 0.4306], ["C", "2i", 0.3724, 0.5461, 0.1821], ["C", "2i", 0.3849, 0.5485, 0.3319], ["N", "2i", 0.2157, 0.0536, 0.4084], ["N", "2i", 0.2781, 0.975, 0.6166], ["N", "2i", 0.2948, 0.7983, 0.2286], ["H", "2i", 0.0806, 0.5091, 0.6762], ["H", "2i", 0.1067, 0.3452, 0.4275], ["H", "2i", 0.1342, 0.4146, 0.9018], ["H", "2i", 0.2417, 0.167, 0.8984], ["H", "2i", 0.3263, 0.9131, 0.6885], ["H", "2i", 0.3162, 0.6794, 0.0195], ["H", "2i", 0.3619, 0.6833, 0.5485], ["H", "2i", 0.3982, 0.4466, 0.104], ["H", "2i", 0.4184, 0.4486, 0.3699], ["Cl", "2i", 0.0264, 0.8172, 0.8918], ["Cl", "2i", 0.5051, 0.1847, 0.1591]], "relaxed_in": "r²SCAN+rVV10", "starting_structure": "a measured one from the Crystallography Open Database"}, "values": {"refractive_index_at_long_wavelengths": 1.93, "electronic_permittivity": 3.71, "refractive_index_at_589_nm": 2.03, "refractive_index_at_589_nm_by_polarisation": {"at 33° from a": 1.66, "at 24° from c": 1.99, "at 40° from b": 2.36}, "birefringence_at_long_wavelengths": 0.553, "birefringence_at_589_nm": 0.704, "abbe_number": 11, "onset_of_direct_absorption_at_1_per_μm_eV": 3.43, "onset_above_band_gap_eV": 0.0, "onset_of_direct_absorption_at_10_per_μm_eV": 3.44, "direct_absorption_at_589_nm_per_μm": 0, "efficiency_of_an_ideal_solar_cell_0.5_μm_thick_by_direct_absorption_percent": 1.6}, "ground_state": {"method": "r²SCAN+rVV10", "program": "dft", "energy_above_hull_meV_per_atom": 179, "magnetic_order": "none"}, "notes_on_the_results": {"notes": ["Every transition is moved up by 0.64 eV, which makes the least direct gap 3.43 eV, as in HSE06. That is also its band gap.", "The transition across r²SCAN+rVV10's least direct gap, at the zone-boundary point k = (0.5, 0, 0), is allowed: its Kane energy 2|p|²/m is 1.99 eV, as a mean over polarisations.", "Some polarisation reaches 1 per μm at 3.43 eV, and at 4.10 eV all of them do, a spread of 0.67 eV. The first polarisation lies at 41° from b and the last nearly perpendicular to the bc plane, 69° apart.", "Up to 10 eV, the mean ε₂, smoothed by 0.1 eV, has peaks of 4.3 at 3.6 eV, 3.7 at 4.1 eV and 4.7 at 6.0 eV.", "The remaining notes are on the crystal's structure and ground state.", "Its volume ends 5% smaller than in the measured structure from which it began. The calculation leaves out thermal and zero-point expansion."]}, "run_times": {"this_property": ["HSE06 single point with band energies (54 atoms, 18 k-points, bands at 6 k-points): 22 s on 32 vCPUs (AMD EPYC).", "r²SCAN+rVV10 single point with independent-particle optics (54 atoms, 36 k-points, 243 bands, k·p interpolation between the k-points): 39 s on 16 vCPUs (AMD EPYC).", "r²SCAN+rVV10 single point with independent-particle optics (54 atoms, 36 k-points, 1 k-point for the optics, 78 empty bands): 49 s on 16 vCPUs (Intel Xeon).", "Together these used 35 vCPU-minutes."]}}